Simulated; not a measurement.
{"formula": "ZnSeO3·H2O", "space_group": "P2_1/c", "property": "effective masses", "method": {"name": "r²SCAN+rVV10 without spin–orbit coupling or phonons, as the bare bands' conductivity masses, averaged over each edge's carriers at 300 K", "program": "The DFT code and BoltzTraP2 26.3.1"}, "notes": ["A carrier's mass is the harmonic mean over directions.", "The distance to the next band is the least at one k-point, among the states within 0.1 eV of the edge.", "Coordinates of k are in the reciprocal axes of the conventional cell.", "The remaining notes are on the crystal's structure and ground state.", "The gap in r²SCAN+rVV10 is typically 20 to 30% too narrow, by our tests."], "caution": "Some of these results are doubtful; see the notes after them.", "values": {"electron_mass_mₑ": 4.5, "electron_masses_by_direction_mₑ": {"at 16° from c": 3.8, "across that direction": 5.1}, "electron_mass_within_layers_mₑ": 4.3, "electron_density_of_states_mass_mₑ": 6.1, "effective_density_of_conduction_states_at_300_K_per_cm3": 3.7e+20, "conduction_bottom_at": "near k = (0.31, 0.01, −0.77)", "distance_to_the_next_conduction_band_eV": 0.0, "hole_mass_mₑ": 2.7, "hole_masses_by_direction_mₑ": {"along b": 1.9, "normal to the bc plane": 2.2, "along c": 7.9}, "hole_mass_within_layers_mₑ": 3.5, "hole_density_of_states_mass_mₑ": 6.2, "effective_density_of_valence_states_at_300_K_per_cm3": 3.9e+20, "valence_top_at": "zone-boundary point k = (0.5, 0, 0)", "distance_to_the_next_valence_band_eV": 0.0}, "structure": {"cell": {"a": 4.746, "b": 12.821, "c": 7.254, "beta": 128.81}, "sites": [["Zn", "4e", 0.197, 0.2318, 0.3811], ["H", "4e", 0.2701, 0.6088, 0.9535], ["H", "4e", 0.442, 0.627, 0.2183], ["Se", "4e", 0.3792, 0.598, 0.614], ["O", "4e", 0.0435, 0.6286, 0.6215], ["O", "4e", 0.2663, 0.1764, 0.6677], ["O", "4e", 0.2932, 0.6718, 0.3833], ["O", "4e", 0.4993, 0.1101, 0.3863]], "relaxed_in": "r²SCAN+rVV10", "starting_structure": "a calculated one from the Materials Project"}, "ground_state": {"method": "r²SCAN+rVV10", "program": "dft", "energy_above_hull_meV_per_atom": 4, "magnetic_order": "none"}, "notes_on_the_results": {"notes": ["HSE06 puts the valence top near k = (0.38, 0, −0.6), so the holes' masses may differ from these."], "on_the_method": {"known_error": "We have no test on bands as narrow as its electrons', whose masses depend strongly on the functional, and whose real carriers often hop as small polarons, while in our tests the holes' masses of nine semiconductors were 13% off HSE06's."}}, "run_times": {"this_property": ["r²SCAN+rVV10 single point with band energies, 7 runs (32 atoms, 30 k-points): from 7 s (bands at 2 k-points) to 40 s (bands at 320 k-points) on 16 vCPUs (AMD EPYC), summing to 3.0 min.", "BoltzTraP2, band interpolation and Boltzmann transport (32 atoms, 9 bands, 687 irreducible k-points): 28 s on 4 vCPUs (AMD EPYC).", "Together these used 50 vCPU-minutes."]}}